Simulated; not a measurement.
{"formula": "C9H7BrCl3N3", "space_group": "P2_1", "property": "electric field gradients and quadrupole couplings", "method": {"name": "r²SCAN+rVV10", "program": "dft", "known_error": "In our tests on 74 crystals, 83 quadrupole couplings of various elements lay typically 10% from the measured ones, and within 25% four times in five, though small ones can be far off."}, "notes": ["The gradients are for atoms at rest. Vzz is the tensor's principal value of largest size. A coupling is the size of eQVzz/h, for the isotope's tabulated quadrupole moment Q (Stone, IAEA, INDC(NDS)-0833, 2021). A site's number counts its element's sites in the structure's order.", "Our tests had no ²H, and no ¹⁴N in a molecule. Where water or a CH₃, NH₃ or NH₄ group turns, a measured coupling is an average, and can be far smaller.", "The remaining notes are on the crystal's structure and ground state.", "In a crystal of molecules, the gap in r²SCAN+rVV10 was typically 35 to 45% narrower than by G₀W₀ in our tests."], "caution": "Some of these results are doubtful; see the notes after them.", "structure": {"cell": {"a": 9.46, "b": 6.7, "c": 9.674, "beta": 110.42}, "sites": [["C", "2a", -0.0066, 0.0025, 0.2613], ["C", "2a", 0.0083, 0.003, 0.4094], ["C", "2a", 0.0419, 0.5041, 0.3783], ["C", "2a", 0.1147, 0.0037, 0.7045], ["C", "2a", 0.1391, 0.0007, 0.2566], ["C", "2a", 0.1558, 0.5041, 0.3038], ["C", "2a", 0.1837, 0, 0.1244], ["C", "2a", 0.2187, 0.0028, 0.6355], ["C", "2a", 0.3872, 0.0037, 0.7145], ["H", "2a", 0.1036, 0.5141, 0.1842], ["H", "2a", 0.2238, 0.3685, 0.3322], ["H", "2a", 0.1488, 0.1386, 0.0618], ["H", "2a", 0.1531, 0.0046, 0.8233], ["H", "2a", 0.1303, 0.8757, 0.0516], ["H", "2a", 0.2339, 0.6283, 0.3441], ["H", "2a", 0.3054, -0.0145, 0.1559], ["N", "2a", 0.0933, 0.5042, 0.5241], ["N", "2a", 0.1646, 0.0019, 0.4851], ["N", "2a", 0.2441, 0.0004, 0.393], ["Br", "2a", 0.1903, 0.5038, 0.895], ["Cl", "2a", 0.4336, 0.0074, 0.9093], ["Cl", "2a", 0.4664, 0.221, 0.6636], ["Cl", "2a", 0.4678, 0.7843, 0.6681]], "relaxed_in": "r²SCAN+rVV10", "starting_structure": "a measured one from the Crystallography Open Database"}, "values": {"sites": {"C1": {"Vzz_1e21_V_per_m2": 3.21, "asymmetry": 0.1}, "C2": {"Vzz_1e21_V_per_m2": -2.38, "asymmetry": 0.57}, "C3": {"Vzz_1e21_V_per_m2": 3.33, "asymmetry": 0.42}, "C4": {"Vzz_1e21_V_per_m2": 2.08, "asymmetry": 0.35}, "C5": {"Vzz_1e21_V_per_m2": 2.07, "asymmetry": 0.86}, "C6": {"Vzz_1e21_V_per_m2": 1.0, "asymmetry": 0.18}, "C7": {"Vzz_1e21_V_per_m2": 0.89, "asymmetry": 0.53}, "C8": {"Vzz_1e21_V_per_m2": -2.37, "asymmetry": 0.1}, "C9": {"Vzz_1e21_V_per_m2": -2.52, "asymmetry": 0.08}, "H1": {"Vzz_1e21_V_per_m2": 2.82, "asymmetry": 0.04, "isotope": "2H", "quadrupole_coupling_size_MHz": 0.195, "highest_NQR_line_MHz": 0.148}, "H2": {"Vzz_1e21_V_per_m2": 2.75, "asymmetry": 0.03, "isotope": "2H", "quadrupole_coupling_size_MHz": 0.19, "highest_NQR_line_MHz": 0.144}, "H3": {"Vzz_1e21_V_per_m2": 2.74, "asymmetry": 0.04, "isotope": "2H", "quadrupole_coupling_size_MHz": 0.19, "highest_NQR_line_MHz": 0.144}, "H4": {"Vzz_1e21_V_per_m2": 2.93, "asymmetry": 0.09, "isotope": "2H", "quadrupole_coupling_size_MHz": 0.202, "highest_NQR_line_MHz": 0.156}, "H5": {"Vzz_1e21_V_per_m2": 2.76, "asymmetry": 0.04, "isotope": "2H", "quadrupole_coupling_size_MHz": 0.191, "highest_NQR_line_MHz": 0.145}, "H6": {"Vzz_1e21_V_per_m2": 2.75, "asymmetry": 0.03, "isotope": "2H", "quadrupole_coupling_size_MHz": 0.19, "highest_NQR_line_MHz": 0.144}, "H7": {"Vzz_1e21_V_per_m2": 2.83, "asymmetry": 0.04, "isotope": "2H", "quadrupole_coupling_size_MHz": 0.196, "highest_NQR_line_MHz": 0.149}, "N1": {"Vzz_1e21_V_per_m2": -9.1, "asymmetry": 0.09, "isotope": "14N", "quadrupole_coupling_size_MHz": 4.5, "highest_NQR_line_MHz": 3.47}, "N2": {"Vzz_1e21_V_per_m2": -5.44, "asymmetry": 0.51, "isotope": "14N", "quadrupole_coupling_size_MHz": 2.69, "highest_NQR_line_MHz": 2.36}, "N3": {"Vzz_1e21_V_per_m2": 9.26, "asymmetry": 0.65, "isotope": "14N", "quadrupole_coupling_size_MHz": 4.58, "highest_NQR_line_MHz": 4.18}, "Br": {"Vzz_1e21_V_per_m2": 78.4, "asymmetry": 0.05, "isotope": "79Br", "quadrupole_coupling_size_MHz": 585, "highest_NQR_line_MHz": 293}, "Cl1": {"Vzz_1e21_V_per_m2": 40.0, "asymmetry": 0.03, "Vzz_axis": "towards a neighbouring C", "isotope": "35Cl", "quadrupole_coupling_size_MHz": 79.1, "highest_NQR_line_MHz": 39.6}, "Cl2": {"Vzz_1e21_V_per_m2": 40.6, "asymmetry": 0.03, "Vzz_axis": "towards a neighbouring C", "isotope": "35Cl", "quadrupole_coupling_size_MHz": 80.2, "highest_NQR_line_MHz": 40.1}, "Cl3": {"Vzz_1e21_V_per_m2": 40.6, "asymmetry": 0.03, "Vzz_axis": "towards a neighbouring C", "isotope": "35Cl", "quadrupole_coupling_size_MHz": 80.2, "highest_NQR_line_MHz": 40.1}}}, "ground_state": {"method": "r²SCAN+rVV10", "program": "dft", "energy_above_hull_meV_per_atom": 326, "magnetic_order": "none"}, "notes_on_the_results": {"notes": ["By Löwdin's projections, Cl1's p orbital along the axis of Vzz holds 1.22 electrons, and the two across it 1.94 each on average; Cl2's p orbital along the axis of Vzz holds 1.21 electrons, and the two across it 1.94 each on average; Cl3's p orbital along the axis of Vzz holds 1.21 electrons, and the two across it 1.94 each on average. These counts move charge from anions to cations, so they compare only between sites with like neighbours, and to about 0.03 electron. In our tests such counts followed large changes of a gradient, but not always those of about 10%.", "Where the asymmetry is near 1, Vzz's sign and axis say little.", "The remaining notes are on the crystal's structure and ground state.", "Its volume ends 6% smaller than in the measured structure from which it began. The calculation leaves out thermal and zero-point expansion."]}, "run_times": {"this_property": ["r²SCAN+rVV10 single point with electric field gradients (46 atoms, 72 k-points): 27 s on 16 vCPUs (AMD EPYC).", "r²SCAN+rVV10 single point (46 atoms, 72 k-points): 31 s on 16 vCPUs (AMD EPYC).", "Together these used 15 vCPU-minutes."]}}